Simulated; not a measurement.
{"formula": "Ba3O2S", "space_group": "P-3m1", "property": "band gap", "method": {"name": "HSE06, without phonons or spin–orbit coupling, but for the values that name the coupling", "program": "dft", "known_error": "In our tests on 150 semiconductors to which it gave 1 to 4 eV, HSE06 missed the measured gap by 0.3 eV on average, and was up to about 1 eV too narrow in ionic ones."}, "values": {"band_gap_eV": 2.97, "gap_type": "indirect", "valence_top_at": "Γ", "conduction_bottom_at": "M", "least_direct_gap_eV": 3.14, "least_direct_gap_at": "M", "band_gap_with_spin_orbit_eV": 2.93}, "structure": {"cell": {"a": 4.107, "c": 10.147}, "sites": [["Ba", "1a", 0, 0, 0], ["Ba", "2d", "1/3", "2/3", 0.3024], ["O", "2d", "1/3", "2/3", 0.8487], ["S", "1b", 0, 0, 0.5]], "relaxed_in": "r²SCAN", "starting_structure": "a calculated one from the Open Quantum Materials Database"}, "ground_state": {"method": "r²SCAN", "program": "dft", "energy_above_hull_meV_per_atom": 76, "band_gap_eV": 2.31, "magnetic_order": "none"}, "notes_on_the_results": {"notes": ["The gap with spin–orbit coupling is HSE06's, less the 0.04 eV that the coupling takes from the gap in r²SCAN on this structure."]}, "run_times": {"this_property": ["HSE06 single point (6 atoms, 72 k-points): 9 s on 16 vCPUs (AMD EPYC).", "r²SCAN+SOC single point with band energies (6 atoms, 72 k-points, with a search for the band edges over many further k-points): 7 s on 16 vCPUs (AMD EPYC).", "Together these used 4.3 vCPU-minutes.", "Of these, the runs added for a study of the band edges with spin–orbit coupling (methods run: r²SCAN+SOC) used 1.9 vCPU-minutes.", "A calculation may also rest on runs that weren't added for it."]}}